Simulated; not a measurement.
{"material": "amorphous Si₈₄B₁₆ oxide", "family": "silicate glasses and oxynitrides", "design": {"base": "Si", "second": "B", "second_percent": 16, "third": null, "third_percent": 0, "fourth": null, "fourth_percent": 0, "nitrogen": 0}, "nominal_atomic_percent": {"B": 5.48, "O": 65.75, "Si": 28.77}, "method": "One cell of this glass, which learned potentials quenched from the melt and DFT then relaxed. One cell's values scatter about the glass's. Springs kept the hot anions from pairing. So fast a quench leaves more disorder than a real glass has, and the composition may really crystallise or unmix. VASP then calculated the cells in r²SCAN+rVV10 at one k-point, without spin. A cell counts as relaxed if no force is over 0.15 eV/Å. A learned potential proposes how the ions follow a strain or a field, and directions in which it slides are pinned. That can leave one cell's modulus a fifth too high. The moduli are Voigt's averages, an upper bound. Neighbours are counted within 1.32 times the cation's usual distance to its three nearest anions, and their means are over the cations. The mean bond length averages each kind of bond's median. The formation energy is from the elements' crystals and molecules, whose runs had their own cutoff and k-meshes, with no correction. The electrons' responses are plain r²SCAN's. The spectrum is of independent electrons on a finer mesh, with the empty bands raised by HSE06's shift. Tauc's line is fitted where α is 30,000 to 200,000 per cm, and no gap is given where it ends well below the cells' lowest transitions. The index is at 633 nm, from ε∞ in a finite field, with that spectrum's dispersion.", "check_against_measurements": {"summary": "Against measurements on dense films and bulk glasses of oxides and oxynitrides, this method's mean error, and its root-mean-square error in a change, were: density 1% low and 5% (45 cases); Young's modulus 18% low and 21% (29 cases); index 1% high and 3% (34 cases); dielectric constant κ 3% low and 37% (76 cases); Tauc gap 13% low and 23% (31 cases, and 1 with no value). Over amorphous materials of all sorts, they were 1% high and 2% for 50 bond lengths, and 1% high and 13% for 53 coordination numbers. No formation energy or thermal conductivity was compared.", "properties": {"density": {"bar": "met", "least_change_taken_as_resolved": "12%"}, "Young's modulus": {"bar": "missed, with an error in a change of 21% (23% among films), against a bar of 11% and 64% for predicting no change", "least_change_taken_as_resolved": "26%"}, "refractive index": {"bar": "missed, with an error in a change of 4.1% among films, against a bar of 3.5% and 19% for predicting no change", "least_change_taken_as_resolved": "7%"}, "dielectric constant κ": {"bar": "missed, with an error in a change of 37% (45% among films), against a bar of 15% and 90% for predicting no change", "least_change_taken_as_resolved": "57%"}, "Tauc gap": {"bar": "missed, with an error in a change of 23%, against a bar of 9% and 39% for predicting no change", "least_change_taken_as_resolved": "26%"}, "mean bond length": {"bar": "missed, with an error in a change of 2.7% among films, against a bar of 2% and 22% for predicting no change", "least_change_taken_as_resolved": "4%"}, "mean coordination number": {"bar": "missed, with an error in a change of 13% (15% among films), against a bar of 10% and 69% for predicting no change", "least_change_taken_as_resolved": "17%"}}}, "atoms_in_the_cell": {"B": 6, "O": 67, "Si": 29}, "density_g_per_cm3": 2.095, "youngs_modulus_gpa": 58.066, "mean_coordination": 3.829, "mean_bond_length_angstrom": 1.586, "formation_energy_ev_per_atom": -2.913, "static_dielectric_constant": 3.619, "refractive_index": 1.446, "tauc_gap_ev": 8.602, "bulk_modulus_gpa": 30.045, "shear_modulus_gpa": 24.648, "electronic_dielectric_constant": 2.071, "hse06_gap_between_levels_at_gamma_ev": 7.423, "failures": [], "structure_from_the_learned_potential": {"cubic_cell_side_angstrom": 11.586, "positions_angstrom": {"B": [[10.021, 0.74, 8.039], [1.953, 5.794, 10.051], [2.939, 10.116, 4.926], [10.252, 2.392, 3.931], [6.897, 4.053, 1.383], [4.817, 2.48, 8.258]], "O": [[2.503, 2.411, 4.681], [7.4, 1.465, 3.848], [1.255, 4.747, 4.082], [4.801, 1.856, 11.38], [2.757, 4.617, 6.285], [0.294, 7.586, 5.226], [4.784, 10.776, 1.536], [2.867, 4.85, 9.682], [7.239, 8.623, 5.581], [1.736, 9.714, 4.402], [0.895, 3.617, 8.637], [2.345, 2.309, 10.417], [8.199, 7.014, 3.65], [10.853, 11.243, 7.826], [0.234, 5.903, 7.316], [8.371, 10.986, 10.858], [9.526, 1.447, 6.967], [1.874, 8.017, 7.208], [2.665, 0.28, 0.349], [4.704, 8.227, 0.958], [0.54, 3.414, 6.134], [3.212, 11.434, 5.253], [0.111, 7.751, 0.626], [6.521, 4.032, 0.053], [6.278, 3.098, 2.146], [11.161, 3.017, 3.117], [11.172, 8.742, 3.009], [5.727, 7.594, 3.831], [9.954, 1.089, 3.655], [5.61, 3.024, 9.253], [9.652, 1.085, 9.316], [10.932, 8.508, 7.51], [3.94, 6.616, 7.898], [2.026, 7.074, 9.626], [8.364, 10.602, 4.236], [5.27, 10.503, 8.011], [5.277, 4.621, 6.889], [3.227, 7.585, 3.123], [7.054, 5.994, 5.689], [2.463, 6.861, 0.843], [9.628, 3.066, 4.957], [0.43, 5.28, 1.744], [10.102, 5.318, 3.429], [3.714, 0.163, 9.609], [4.819, 1.605, 3.872], [7.065, 9.49, 0.99], [6.188, 3.742, 4.6], [9.741, 9.552, 0.964], [7.445, 1.835, 10.763], [10.998, 10.04, 5.384], [5.313, 1.557, 7.363], [4.063, 6.526, 5.355], [10.068, 3.97, 7.506], [8.368, 0.042, 1.831], [3.956, 9.204, 5.067], [6.704, 11.282, 6.077], [8.85, 10.054, 6.86], [5.341, 9.964, 10.649], [9.493, 7.022, 1.536], [2.503, 9.545, 1.558], [7.297, 0.363, 8.614], [0.921, 5.487, 10.887], [2.756, 0.395, 2.853], [7.834, 4.938, 1.905], [7.704, 3.525, 6.694], [3.483, 2.783, 8.165], [3.452, 9.082, 9.043]], "Si": [[6.162, 2.459, 3.63], [8.873, 5.996, 2.608], [2.388, 3.376, 9.212], [4.43, 10.312, 9.359], [7.049, 7.287, 4.71], [6.605, 4.466, 5.973], [3.324, 1.094, 4.202], [8.517, 0.394, 3.398], [0.929, 6.355, 0.663], [0.267, 9.025, 4.447], [4.216, 7.758, 4.363], [9.226, 2.984, 6.526], [11.532, 4.609, 3.119], [5.501, 9.606, 0.637], [2.884, 7.721, 8.431], [8.19, 0.686, 9.91], [0.4, 7.447, 6.842], [3.212, 8.066, 1.588], [6.073, 2.706, 10.778], [8.393, 10.408, 0.772], [10.511, 8.286, 1.58], [3.41, 1.178, 10.846], [3.167, 11.035, 1.62], [10.452, 9.954, 6.912], [6.147, 0.173, 7.51], [1.836, 3.772, 5.245], [7.772, 10.137, 5.668], [0.058, 4.278, 7.421], [4.001, 5.591, 6.646]]}}, "structure_relaxed_by_dft": {"cubic_cell_side_angstrom": 11.564, "positions_angstrom": {"B": [[10.011, 0.741, 8.025], [1.933, 5.782, 10.013], [2.941, 10.091, 4.92], [10.243, 2.383, 3.926], [6.888, 4.048, 1.384], [4.803, 2.483, 8.233]], "O": [[2.51, 2.414, 4.686], [7.399, 1.46, 3.862], [1.261, 4.748, 4.087], [4.793, 1.855, 11.37], [2.734, 4.622, 6.306], [0.292, 7.56, 5.206], [4.776, 10.752, 1.559], [2.854, 4.843, 9.646], [7.205, 8.605, 5.577], [1.741, 9.688, 4.391], [0.876, 3.598, 8.626], [2.338, 2.317, 10.414], [8.212, 7.015, 3.661], [10.841, 11.22, 7.814], [0.236, 5.89, 7.309], [8.35, 10.97, 10.832], [9.512, 1.441, 6.948], [1.879, 8.007, 7.177], [2.666, 0.27, 0.352], [4.699, 8.21, 0.949], [0.531, 3.403, 6.126], [3.208, 11.41, 5.26], [0.114, 7.736, 0.613], [6.5, 4.044, 0.054], [6.29, 3.068, 2.135], [11.154, 3.013, 3.113], [11.156, 8.722, 2.994], [5.722, 7.555, 3.807], [9.948, 1.076, 3.655], [5.586, 3.027, 9.237], [9.634, 1.095, 9.298], [10.912, 8.486, 7.493], [3.944, 6.62, 7.898], [1.998, 7.065, 9.591], [8.355, 10.564, 4.218], [5.261, 10.485, 7.99], [5.258, 4.602, 6.885], [3.221, 7.545, 3.112], [7.037, 5.972, 5.674], [2.465, 6.839, 0.817], [9.612, 3.065, 4.943], [0.447, 5.276, 1.744], [10.092, 5.312, 3.42], [3.709, 0.184, 9.581], [4.813, 1.588, 3.861], [7.055, 9.475, 0.995], [6.158, 3.732, 4.585], [9.724, 9.543, 0.963], [7.427, 1.84, 10.746], [10.987, 10.02, 5.372], [5.308, 1.567, 7.335], [4.058, 6.507, 5.353], [10.033, 3.966, 7.487], [8.348, 0.056, 1.825], [3.965, 9.181, 5.044], [6.697, 11.267, 6.056], [8.837, 10.03, 6.843], [5.324, 9.973, 10.637], [9.473, 7.011, 1.523], [2.496, 9.515, 1.561], [7.281, 0.37, 8.594], [0.901, 5.467, 10.852], [2.741, 0.388, 2.862], [7.811, 4.938, 1.923], [7.676, 3.5, 6.675], [3.463, 2.77, 8.143], [3.432, 9.08, 9.042]], "Si": [[6.155, 2.443, 3.62], [8.858, 5.992, 2.606], [2.372, 3.363, 9.193], [4.418, 10.308, 9.339], [7.04, 7.27, 4.702], [6.58, 4.446, 5.961], [3.318, 1.09, 4.208], [8.508, 0.387, 3.395], [0.928, 6.339, 0.647], [0.274, 9.004, 4.431], [4.215, 7.729, 4.349], [9.2, 2.972, 6.507], [11.523, 4.605, 3.115], [5.492, 9.594, 0.641], [2.876, 7.722, 8.415], [8.174, 0.695, 9.889], [0.401, 7.429, 6.824], [3.209, 8.037, 1.579], [6.057, 2.713, 10.761], [8.377, 10.397, 0.768], [10.493, 8.274, 1.567], [3.402, 1.18, 10.831], [3.155, 11.008, 1.63], [10.439, 9.936, 6.899], [6.135, 0.181, 7.485], [1.836, 3.77, 5.252], [7.755, 10.113, 5.653], [0.045, 4.269, 7.414], [3.99, 5.585, 6.652]]}}, "run_times": ["melt and quench on the learned potential PET-MAD-S 1.6, 6 runs (97 to 102 atoms): 2,787 to 5,733 s each on 4 vCPUs (AMD EPYC, Intel Xeon).", "r²SCAN+rVV10 relaxation in VASP, 6 runs (97 to 102 atoms): 210 to 390 s each on 16 vCPUs (AMD EPYC, Intel Xeon).", "r²SCAN response to a field in VASP, 4 runs (97 to 102 atoms): 854 to 2,209 s each on 16 vCPUs (AMD EPYC, Intel Xeon).", "r²SCAN response to a field in VASP (again, by damped steps, as the Born charges had missed their sum rule), 3 runs (97 to 102 atoms): 1,022 to 3,538 s each on 16 vCPUs (AMD EPYC, Intel Xeon).", "r²SCAN+rVV10 force constants in VASP, 4 runs (97 to 102 atoms): 629 to 827 s each on 16 vCPUs (AMD EPYC, Intel Xeon).", "r²SCAN+rVV10 elastic constants in VASP, 6 runs (97 to 102 atoms): 660 to 965 s each on 16 vCPUs (AMD EPYC, Intel Xeon).", "HSE06 levels in VASP, 4 runs (97 to 102 atoms): 113 to 166 s each on 16 vCPUs (AMD EPYC, Intel Xeon).", "r²SCAN optical spectrum in VASP, 4 runs (97 to 102 atoms): 359 to 608 s each on 16 vCPUs (AMD EPYC, Intel Xeon)."]}